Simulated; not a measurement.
{"formula": "La5In2Te2", "space_group": "Cmce", "property": "Bader charges", "method": {"name": "r²SCAN+rVV10, with Bader's analysis of the density", "program": "our DFT code", "known_error": "In our tests on over 100 crystals, our DFT code's and VASP's mean charges of an element differed by 0.01 e in the median, and by about 0.3 e at most, in perchlorates, where our DFT code's match a calculation with all the electrons."}, "notes": ["Sites are numbered by element in the order of the structure's list, and are given only where an element's atoms differ by 0.05 e or more.", "A Bader charge is not an oxidation state: in a salt it's usually smaller, and in an alloy it also counts how the atoms share the space.", "Our own script averages the atoms' charges, and gives any maximum of the density on a bond between two like atoms of a non-metal or metalloid to those atoms.", "Electrons between the atoms, as in an electride, count as an atom's unless the density has a maximum there.", "The values leave out spin–orbit coupling."], "caution": "The crystal's structure or ground state is in some doubt; see the notes after the results.", "values": {"mean_charges_e": {"La": 1.25, "In": -1.65, "Te": -1.47}, "charges_of_unlike_sites_e": {"La1": 1.11, "La2": 1.28}, "mean_basin_volumes_Å3": {"La": 27.2, "In": 38.2, "Te": 43.3}}, "structure": {"cell": {"a": 16.303, "b": 8.58, "c": 8.542}, "sites": [["La", "4a", 0, 0, 0], ["La", "16g", 0.1358, 0.1727, 0.3313], ["In", "8f", 0, 0.1223, 0.6222], ["Te", "8d", 0.2024, 0, 0]], "relaxed_in": "r²SCAN+rVV10", "starting_structure": "a calculated one from the Alexandria database"}, "ground_state": {"method": "r²SCAN+rVV10", "program": "our DFT code", "energy_above_hull_meV_per_atom": 16, "magnetic_order": "ferromagnetic", "kind_of_order_is_decided_in_this_method": false}, "notes_on_the_results": {"notes": ["The remaining notes are on the crystal's structure and ground state.", "The magnetic order is undecided, since the lowest states are too close to rank with confidence. DFT often gives a metal weak moments that the real one lacks, so this one's may not be real."]}, "run_times": {"this_property": ["Our DFT code, r²SCAN+rVV10 single point with Bader charges (18 atoms, 144 k-points, spin-polarised): 1.8 min on 16 vCPUs (AMD EPYC)."]}}